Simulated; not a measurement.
{"formula": "Ba2Sc2O5", "space_group": "C2/c", "property": "infrared spectrum", "method": {"name": "r²SCAN, from the harmonic vibrations at Γ and the Born charges", "program": "dft", "known_error": "In our tests of r²SCAN on 200 measured infrared and Raman lines of 41 crystals, half of the frequencies were within 1.6% and nine in ten within 7%, soft ones worst, but no intensity was compared with a measurement."}, "notes": ["By symmetry, the optical modes are 10Ag + 11Bg, seen in Raman spectra alone; and 15Au + 15Bu, seen in infrared spectra alone.", "Only a few kinds of bond are examined in naming a mode's motion, so it may also stretch others.", "The lines are at their harmonic, transverse frequencies. Stability away from Γ wasn't calculated. Intensities are areas, averaged over directions and for a mole of the formula as it's written. A relative one has the largest as 100, and is null where symmetry forbids the line. Brackets give the direction of the field that is absorbed. Only the main shares of the kinetic energy are given.", "The remaining notes are on the crystal's structure and ground state.", "The gap in r²SCAN is typically 20 to 30% too narrow, by our tests."], "caution": "The crystal's structure or ground state is in some doubt; see the notes after the results.", "structure": {"cell": {"a": 9.441, "b": 8.231, "c": 8.165, "beta": 91.52}, "sites": [["Ba", "8f", 0.2419, 0.4498, 0.3106], ["Sc", "8f", 0.0325, 0.2365, 0.0173], ["O", "4a", 0, 0, 0], ["O", "4c", 0.25, 0.25, 0], ["O", "4e", 0, 0.2841, 0.25], ["O", "8f", 0.1217, 0.3466, 0.5947]], "relaxed_in": "r²SCAN", "starting_structure": "a calculated one from the Materials Project"}, "values": {"infrared_active_lines": 30, "strongest_line_cm-1": 541, "its_intensity_km_per_mol": 1618, "total_intensity_km_per_mol": 7561, "highest_polar_longitudinal_frequency_cm-1": 780, "lines": [{"frequency_cm-1": 46, "symmetry": "Au (∥ b)", "relative_intensity": 0, "raman_active": false, "kinetic_energy": "Ba 48%, O 41%"}, {"frequency_cm-1": 51, "symmetry": "Bu (⊥ b)", "relative_intensity": 0, "raman_active": false, "kinetic_energy": "O 48%, Sc 28%, Ba 24%"}, {"frequency_cm-1": 73, "symmetry": "Ag", "relative_intensity": null, "raman_active": true, "kinetic_energy": "Ba 98%"}, {"frequency_cm-1": 79, "symmetry": "Ag", "relative_intensity": null, "raman_active": true, "kinetic_energy": "Ba 99%"}, {"frequency_cm-1": 88, "symmetry": "Bg", "relative_intensity": null, "raman_active": true, "kinetic_energy": "Ba 98%"}, {"frequency_cm-1": 101, "symmetry": "Bg", "relative_intensity": null, "raman_active": true, "kinetic_energy": "Ba 91%"}, {"frequency_cm-1": 102, "symmetry": "Ag", "relative_intensity": null, "raman_active": true, "kinetic_energy": "Ba 96%"}, {"frequency_cm-1": 103, "symmetry": "Bu (⊥ b)", "relative_intensity": 7, "raman_active": false, "kinetic_energy": "O 64%, Ba 34%"}, {"frequency_cm-1": 106, "symmetry": "Au (∥ b)", "relative_intensity": 10, "raman_active": false, "kinetic_energy": "Ba 71%, O 27%"}, {"frequency_cm-1": 109, "symmetry": "Bu (⊥ b)", "relative_intensity": 12, "raman_active": false, "kinetic_energy": "Ba 53%, O 35%"}, {"frequency_cm-1": 110, "symmetry": "Au (∥ b)", "relative_intensity": 4, "raman_active": false, "kinetic_energy": "Ba 54%, O 41%"}, {"frequency_cm-1": 127, "symmetry": "Bg", "relative_intensity": null, "raman_active": true, "kinetic_energy": "Ba 79%, O 20%"}, {"frequency_cm-1": 134, "symmetry": "Au (∥ b)", "relative_intensity": 13, "raman_active": false, "kinetic_energy": "O 71%, Ba 20%"}, {"frequency_cm-1": 138, "symmetry": "Bu (⊥ b)", "relative_intensity": 16, "raman_active": false, "kinetic_energy": "O 64%, Ba 25%"}, {"frequency_cm-1": 146, "symmetry": "Au (∥ b)", "relative_intensity": 8, "raman_active": false, "kinetic_energy": "O 51%, Ba 29%, Sc 21%"}, {"frequency_cm-1": 150, "symmetry": "Bu (⊥ b)", "relative_intensity": 2, "raman_active": false, "kinetic_energy": "O 78%"}, {"frequency_cm-1": 155, "symmetry": "Bg", "relative_intensity": null, "raman_active": true, "kinetic_energy": "O 70%, Sc 17%"}, {"frequency_cm-1": 170, "symmetry": "Bg", "relative_intensity": null, "raman_active": true, "kinetic_energy": "Sc 61%, O 29%"}, {"frequency_cm-1": 174, "symmetry": "Au (∥ b)", "relative_intensity": 0, "raman_active": false, "kinetic_energy": "O 57%, Sc 32%"}, {"frequency_cm-1": 180, "symmetry": "Bu (⊥ b)", "relative_intensity": 14, "raman_active": false, "kinetic_energy": "O 61%, Ba 22%, Sc 16%"}, {"frequency_cm-1": 189, "symmetry": "Bu (⊥ b)", "relative_intensity": 11, "raman_active": false, "kinetic_energy": "O 60%, Sc 37%"}, {"frequency_cm-1": 194, "symmetry": "Ag", "relative_intensity": null, "raman_active": true, "kinetic_energy": "O 96%"}, {"frequency_cm-1": 215, "symmetry": "Au (∥ b)", "relative_intensity": 5, "raman_active": false, "kinetic_energy": "O 78%, Sc 21%"}, {"frequency_cm-1": 224, "symmetry": "Au (∥ b)", "relative_intensity": 3, "raman_active": false, "kinetic_energy": "O 81%, Sc 17%"}, {"frequency_cm-1": 230, "symmetry": "Bg", "relative_intensity": null, "raman_active": true, "kinetic_energy": "O 90%"}, {"frequency_cm-1": 233, "symmetry": "Bu (⊥ b)", "relative_intensity": 1, "raman_active": false, "kinetic_energy": "O 79%, Sc 17%"}, {"frequency_cm-1": 238, "symmetry": "Ag", "relative_intensity": null, "raman_active": true, "kinetic_energy": "O 79%, Sc 19%"}, {"frequency_cm-1": 250, "symmetry": "Bu (⊥ b)", "relative_intensity": 14, "raman_active": false, "kinetic_energy": "O 70%, Sc 29%"}, {"frequency_cm-1": 251, "symmetry": "Bg", "relative_intensity": null, "raman_active": true, "kinetic_energy": "O 63%, Sc 33%"}, {"frequency_cm-1": 262, "symmetry": "Au (∥ b)", "relative_intensity": 0, "raman_active": false, "kinetic_energy": "O 69%, Sc 31%"}, {"frequency_cm-1": 268, "symmetry": "Ag", "relative_intensity": null, "raman_active": true, "kinetic_energy": "O 81%, Sc 18%"}, {"frequency_cm-1": 292, "symmetry": "Ag", "relative_intensity": null, "raman_active": true, "kinetic_energy": "Sc 66%, O 32%"}, {"frequency_cm-1": 296, "symmetry": "Au (∥ b)", "relative_intensity": 0, "raman_active": false, "kinetic_energy": "O 91%"}, {"frequency_cm-1": 314, "symmetry": "Au (∥ b)", "relative_intensity": 2, "raman_active": false, "kinetic_energy": "O 90%"}, {"frequency_cm-1": 319, "symmetry": "Bu (⊥ b)", "relative_intensity": 10, "raman_active": false, "kinetic_energy": "O 84%, Sc 16%"}, {"frequency_cm-1": 350, "symmetry": "Bg", "relative_intensity": null, "raman_active": true, "kinetic_energy": "Sc 62%, O 37%"}, {"frequency_cm-1": 351, "symmetry": "Bu (⊥ b)", "relative_intensity": 6, "raman_active": false, "kinetic_energy": "O 88%"}, {"frequency_cm-1": 374, "symmetry": "Ag", "relative_intensity": null, "raman_active": true, "kinetic_energy": "Sc 83%, O 16%"}, {"frequency_cm-1": 394, "symmetry": "Bg", "relative_intensity": null, "raman_active": true, "kinetic_energy": "Sc 67%, O 31%"}, {"frequency_cm-1": 414, "symmetry": "Au (∥ b)", "relative_intensity": 21, "raman_active": false, "kinetic_energy": "Sc 56%, O 43%"}, {"frequency_cm-1": 421, "symmetry": "Ag", "relative_intensity": null, "raman_active": true, "kinetic_energy": "Sc 75%, O 23%"}, {"frequency_cm-1": 541, "symmetry": "Bu (⊥ b)", "relative_intensity": 100, "raman_active": false, "kinetic_energy": "O 77%, Sc 23%", "motion": "stretches Sc–O"}, {"frequency_cm-1": 550, "symmetry": "Au (∥ b)", "relative_intensity": 3, "raman_active": false, "kinetic_energy": "O 77%, Sc 23%", "motion": "stretches Sc–O"}, {"frequency_cm-1": 580, "symmetry": "Bu (⊥ b)", "relative_intensity": 70, "raman_active": false, "kinetic_energy": "O 77%, Sc 23%", "motion": "stretches Sc–O"}, {"frequency_cm-1": 589, "symmetry": "Bg", "relative_intensity": null, "raman_active": true, "kinetic_energy": "O 68%, Sc 32%", "motion": "stretches Sc–O"}, {"frequency_cm-1": 606, "symmetry": "Au (∥ b)", "relative_intensity": 66, "raman_active": false, "kinetic_energy": "O 72%, Sc 28%", "motion": "stretches Sc–O"}, {"frequency_cm-1": 616, "symmetry": "Bu (⊥ b)", "relative_intensity": 37, "raman_active": false, "kinetic_energy": "O 82%, Sc 18%", "motion": "stretches Sc–O"}, {"frequency_cm-1": 617, "symmetry": "Ag", "relative_intensity": null, "raman_active": true, "kinetic_energy": "O 71%, Sc 29%", "motion": "stretches Sc–O"}, {"frequency_cm-1": 728, "symmetry": "Bg", "relative_intensity": null, "raman_active": true, "kinetic_energy": "O 88%", "motion": "stretches Sc–O"}, {"frequency_cm-1": 735, "symmetry": "Au (∥ b)", "relative_intensity": 21, "raman_active": false, "kinetic_energy": "O 94%", "motion": "stretches Sc–O"}, {"frequency_cm-1": 757, "symmetry": "Bu (⊥ b)", "relative_intensity": 7, "raman_active": false, "kinetic_energy": "O 97%", "motion": "stretches Sc–O"}]}, "ground_state": {"method": "r²SCAN", "program": "dft", "energy_above_hull_meV_per_atom": 145, "magnetic_order": "none"}, "notes_on_the_results": {"notes": ["The Born charges, as means over directions and each element's atoms, are 2.62 for Ba, 3.33 for Sc and −2.38 for O. A line's dipole needn't follow from the mean Born charges, since their principal values run from −3.76 to −1.32 for O.", "The remaining notes are on the crystal's structure and ground state.", "Another structure of this formula, one from the Materials Project in space group Pbam, lies 127 meV per atom below the crystal."]}, "run_times": {"this_property": ["r²SCAN DFPT Γ-point phonons, permittivity and Born charges with their ground state (18 atoms, 32 k-points, further k-points of its own for the field's response): 81 s on 16 vCPUs (Intel Xeon)."]}}